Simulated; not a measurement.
{"formula": "Tl3AgMn2Cl9", "space_group": "P-3m1", "property": "plasma frequency and Fermi velocity", "method": {"name": "r²SCAN+U+rVV10 (U = 1.7 eV on Mn)", "program": "The DFT code and BoltzTraP2 26.3.1", "known_error": "In our tests on 28 metals, its plasma frequencies missed the measured ones by 13% in the median and were mostly too high, most of all in the magnets Fe and FeSn, at 1.7 and 2.6 times the measured."}, "notes": ["BoltzTraP2 interpolated the bands from 423 irreducible k-points. The sums over the Fermi surface are at 300 K, without spin–orbit coupling. The plasma frequency is Drude's, unscreened. All electrons are taken to have one mean free path λ, which isn't calculated. Correlations that make electrons heavier are left out.", "These figures depend on the U, and this method can leave a real Mott insulator metallic.", "These are the figures of the magnetic order that is given, and can change much with that order.", "The remaining notes are on the crystal's structure and ground state.", "r²SCAN+U+rVV10 can choose the wrong magnetic order, or give one to a crystal that really has none."], "caution": "The crystal's structure or ground state is in some doubt; see the notes after the results.", "structure": {"cell": {"a": 7.056, "c": 8.664}, "sites": [["Tl", "1a", 0, 0, 0], ["Tl", "2d", "1/3", "2/3", 0.346], ["Ag", "1b", 0, 0, 0.5], ["Mn", "2d", "1/3", "2/3", 0.8349], ["Cl", "3e", 0.5, 0, 0], ["Cl", "6i", 0.171, 0.829, 0.674]], "relaxed_in": "r²SCAN+U+rVV10 (U = 1.7 eV on Mn)", "starting_structure": "a calculated one from the Alexandria database"}, "values": {"plasma_frequency_eV": 1.73, "rms_fermi_velocity_1e5_m_per_s": 4.69, "resistivity_times_mean_free_path_1e-16_ohm_m2": 80.7, "lowest_plasma_frequency_eV": 1.71, "highest_plasma_frequency_eV": 1.76, "resistivity_times_mean_free_path_along_best_axis_1e-16_ohm_m2": 75.0, "resistivity_times_mean_free_path_along_worst_axis_1e-16_ohm_m2": 83.9, "spin_polarisation_of_current_percent": 100}, "ground_state": {"method": "r²SCAN+U+rVV10", "program": "dft", "energy_above_hull_meV_per_atom": 17, "magnetic_order": "ferromagnetic"}, "notes_on_the_results": {"notes": ["The plasma frequency is 1.71 eV in the ab plane and 1.76 along c, with a root mean square of 1.73.", "The resistivity times λ is 83.9 × 10⁻¹⁶ Ω m² in the ab plane and 75.0 along c, with a harmonic mean of 80.7.", "The mean plasma frequency is 1.73 eV for the majority spin and 0.00 eV for the minority spin, which add in squares. In these sums the two spins have 0.13 and 0.00 states per eV and atom. With one relaxation time, the current's spin polarisation is 100%, in favour of the majority spin.", "The remaining notes are on the crystal's structure and ground state.", "The ground state's Fermi level lies about 0.6 eV below a gap of about 2.7 eV, with 1 hole between them for every 15 atoms.", "The crystal comes out as a metal with its U, which suits insulators: a U favours moments, and an order of charges or orbitals that would open a gap can be missed."]}, "run_times": {"this_property": ["r²SCAN+U+rVV10 single point with band energies, 7 runs (15 atoms, 288 k-points, spin-polarised): from 26 s (bands at 38 k-points) to 86 s (bands at 423 k-points) on 16 vCPUs (Intel Xeon), summing to 6.4 min.", "BoltzTraP2, band interpolation and Boltzmann transport, 4 runs (15 atoms, 4 bands): from 2 s (38 irreducible k-points) to 3 s (423 irreducible k-points) on 4 vCPUs (AMD EPYC), summing to 9 s.", "Together these used 1.7 vCPU-hours."]}}